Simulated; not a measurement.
{"film": "Mo", "face": "Mo(110)", "precursor": "MoO2(acac)2", "co_reactants": ["NH3", "H2"], "abbreviations": {"Hacac": "acetylacetone (enol), C5H8O2", "acac": "acetylacetonate, C5H7O2"}, "about": "A calculated cycle of thermal atomic layer deposition (ALD), in growth on one face of the film itself, so it says nothing of nucleation on another material. Its values are calculated, and use a measurement only where they say so. The precursor and the process may never have been tried, and volatility wasn't calculated. * marks an adsorbed species, (g) a gas and (s) a solid. Formulas show which atoms are joined, and no multiple bonds.", "caveat": "In rev-vdW-DF2's tests of this slab with Cl, CO and an adatom, a finer k-mesh than the energies' moved an energy of adsorption by up to 0.03 eV (1.5%), a wider cell (where the site was the same) by 0.02 eV (0.8%), and more held layers by 0.02 eV (0.9%), where the percentages are of those energies' mean size.", "series": ["Thermal ALD on Mo(110) with NH3 and then H2, in which the metal's precursor changes", "Thermal ALD on Mo(110) from MoO2(acac)2, in which the co-reactant changes", "Thermal ALD from MoO2(acac)2 and NH3 and then H2, in which the film or its face changes"], "conditions": "MoO2(acac)2 at 10 Pa for 2 s, then NH3 at 100 Pa for 10 s, then H2 at 100 Pa for 10 s, each followed by 5 s in vacuum.", "method": {"slab": "The slab was cut from the crystal at rev-vdW-DF2's lattice (a = 3.149 Å), and is 6.7 Å thick, with its lowest 50% of atoms held.", "dft": "Plane-wave PAW DFT in our DFT code. Each adsorbed fragment and each step was calculated alone on a slab about 11 to 14 Å wide. Learned potentials proposed poses and paths, and rev-vdW-DF2 gave the structures and the adsorbates' harmonic vibrations. r²SCAN+rVV10, optB88-vdW and RPBE are single points on those. optB88-vdW is close kin to rev-vdW-DF2, so their agreement shows little. RPBE has no dispersion, and can leave a molecule unbound on those structures, which acts as a false barrier to its landing, so its kinetics means little for bulky precursors.", "network": "The steps were listed by rule: the loss of each ligand, the scissions of small fragments, chosen transfers of H and of ligands, and the ways to volatile products. A step outside that list may be faster. A metal complex or silane that any of our cycles doses is taken only in the pose in which it lands, even where a step makes it on the face. Some have a form that is lower by 0.2 to about 2 eV, so such a step can be far too slow. A larger ligand breaks down only by the one or two routes that a rough search with the learned potential PET-MAD found easiest, and takes H in one order. That choice matters: for one Ru precursor, adding other cycles' carbon fragments cut the growth 7 to 600 times, and the precursor's own deposition thousands of times.", "rates": "Harmonic transition-state theory, on the adsorbates' own modes less a saddle's lowest, with those under 50 cm⁻¹ raised to that, and ideal gases with their full entropy. There's no tunnelling, and equivalent paths count once. Diffusion and a molecule's landing in its adsorbed state are assumed to have no barrier. An atom joins or leaves a solid, with no barrier, as a bare adatom. On a flat face a lone one usually lies well above the solid, so the last ligand may leave more easily at a real step or island. A metal atom can also do so with one of the face's O, as at a kink, and in a further run with one halogen. Either can give etching, which may or may not be real. Where DFT's layers of a compound film's own elements, or of Al or Zn, gather into islands, atoms also pass straight between those and the solids, which can speed etching as well as growth, though a step's values are a lone adatom's. Other atoms first have to leave theirs.", "simulation": "Our own mean-field rate equations, with 15 sites a nm² and nothing fitted to measurements, ran from the clean face for up to 100 cycles. Residues can go on building up for thousands, so even a growth that isn't marked as still changing may later fall, or stop. By-products never return, one with a metal, Si or B but no C or H leaves no faster than its vapour pressure in that functional allows (where it isn't also a reactant, and the calculated solids and 100 Pa of O2 can make it up; RPBE's is often many powers of ten above the others', and can give false etching), and the face keeps its structure. In a cycle, residues stay on top and block the face, and a solid that their chemical potentials favour is only noted. The precursor was also run by itself, on the steps that all its cycles on this face share, and once more with its metal's carbides, nitrides, oxides and phosphides free to grow and one atomic layer of the film within reach. Any carbon of its own can also become graphite, with no barrier, in a third such run, and in no other. In those three its own O, and its N except on a nitride, are crowded as its other fragments are. No other solid has a surface of its own, so the model can miss the growth of an oxide that ends a real window. The cycles ended sooner only where they repeated exactly, or were very slow to integrate. Any others are marked as still changing if their deposit varied by over 5% plus 0.005 atoms a nm² in the last 30, unless they swing. A swing's mean can depend on the time steps. Bare foreign adatoms that are under 1e-20 a site name no solid, unless the face also holds islands of them, or bare carbon chains.", "crowding": "A fragment's binding weakens as in DFT's layers of it, or of one with the same two or more atoms other than H, and steeply beyond the densest, which a small cell can make too sharp for a large ligand. Any other, and NH3, is raised by the layer's spreading pressure times its van der Waals footprint, and if it's volatile by at most its binding. Any attraction in DFT's layers is left out, unless single atoms gather into islands. A gas with a calculated vapour pressure counts as volatile above 1e-4 Pa, a sharp switch that can itself start or stop the growth. Only this cycle's own layers lend their curves, so another cycle on this face may crowd the same fragment differently. A molecule that may lie on top of the layer takes almost no room, so one that evaporates slowly can pile up past a layer. A metal complex's saddle is raised as its reactants are, and any other by the mean of its two sides. There are no hydrogen bonds between unlike species, so NH3 and H2O are hindered too much. In 5678 of our rev-vdW-DF2 calculations of a fragment or a saddle in a layer of another, made after this rule was chosen, the mean rise was 0.52 eV, and 0.80 eV by this rule, whose mean error was 0.50 eV (77% of the rises' mean size). 40% of those layers were of O, CO, Cl or F, and 75% on pure metals. A full layer can jam, since a step's products need their whole size in it, which can give a false lack of growth. Growth can be very sensitive to those sizes: making one residue 7% smaller cut one cycle's a hundredfold, and giving fragments that differ only in H their own sizes, in place of one, moved some onsets by over 200 K, in several functionals alike. The model also assumes that H crowds only H, that bare metal atoms crowd only each other, that a co-reactant's own O, N, halogen, Si, B, Al or Zn species crowd only each other (but for O beside a halide or oxide precursor), and that all the rest crowd each other. In DFT's layers those groups do crowd each other. The assumption stands in for a real layer's defects and for reactions on top of it, so the groups' amounts can add up to more than a real face holds. One further run has a single group. Where a layer was calculated in two cells, and its lone fragment binds more strongly in the wider one than in the narrower, that gain is left out, as is any smaller repulsion."}, "checks_against_measurements": ["This model missed our pass mark against published processes (70% of each outcome right, and temperatures within 50 K, better than guessing their median and 75% in order). So did an earlier version, whose cases guided its changes. It ran at its own doses, on flat faces, and is fitted to no case, but wasn't built blind to any. Growth counted, self-limited or not, at any temperature that the paper tried, unless one foreign solid stayed favoured. The figures are rev-vdW-DF2's. Its new cases are too few for a pass. Of 6 processes that grew the metal, it grew it in 3, but all of those are just old cases with one more dose. In 6 that grew an oxide or a nitride, it grew no metal, but nothing else either. For 7 precursors, its temperatures of decomposition were a mean 219 K from the published ones (42% of the absolute temperature; +162 K with its sign), or 120 K (23%; +40 K) if their carbon can become graphite, against 85 K for guessing their median. Many of the published ones are only upper bounds, and one is disputed. On the old cases, which are no test of the changes, it grew the metal in 19 of the 24 that did (RPBE in 4, and rev-vdW-DF2 in 2 if every adsorbate crowds every other), and wrongly in 3 of the 11 that didn't. It was off by 78 K (16%; +58 K) in 18 lowest reported temperatures of growth, against 47 K for guessing, and by 267 K (50%; +255 K) in 8 of decomposition, or 126 K (24%; +37 K) with graphite, against 86 K. Temperatures outside 50 to 650 °C count as those ends, and without graphite 9 of the 15 precursors didn't decompose below 650 °C. Most of the processes that grew the metal burn the ligands of Ru, Rh or Ir, and none confirms the model's growth from a chloride, or of a silicide or an aluminide.", "Every one was too far uphill in every method, so the methods' spread doesn't show this error. VASP repeated three of them in all but RPBE, and was a further 0.05 to 0.36 eV uphill (2% to 13% of the error). In rev-vdW-DF2, 93 differences between them of over 0.3 eV (5.1 on average) were 15% off, and 95% had the right sign. So rev-vdW-DF2 missed our pass mark (0.5 eV and 15%). For 3 that burn two precursors' ligands, the mean absolute error was 5.53 eV (8.9% of the mean size) in rev-vdW-DF2, 4.46 (7.1%) in r²SCAN+rVV10, 5.67 (9.1%) in optB88-vdW and 4.88 (7.8%) in RPBE. So rev-vdW-DF2 missed our pass mark (the same).", "Against 15 barriers of small molecules on Ru, Rh, Ir and NiAl, derived from measurements (three are those of functionals that match molecular beams, one of them RPBE), the mean absolute error was 0.41 eV (46% of the mean size) in rev-vdW-DF2, 0.50 (55%) in r²SCAN+rVV10, 0.35 (39%) in optB88-vdW and 0.16 (18%) in RPBE. On average rev-vdW-DF2 put the 7 from the gas 0.56 eV (77%) too low, the 5 splittings on the surface 0.29 eV (31%) too low and the 3 recombinations 0.28 eV (22%) too high. In rev-vdW-DF2, 29 differences between them of over 0.2 eV (0.87 on average) were 58% off, and 86% had the right sign. So rev-vdW-DF2 missed our pass mark (0.2 eV and 25%, with differences under 50% off and 85% right in sign). RPBE met it. Trends between faces are barely tested. No measured case had a halogen, a precursor or a large ligand, or was on Mo or a silicide.", "Against 9 binding energies of H, O and small molecules on Ru, Rh and Ir, derived from measurements, the mean absolute error was 0.33 eV (29% of the mean size) in rev-vdW-DF2, 0.49 (43%) in r²SCAN+rVV10, 0.33 (29%) in optB88-vdW and 0.29 (25%) in RPBE. In rev-vdW-DF2, all of them were too strong. RPBE's error is mostly that of NH₃ and two alkanes, which it binds too weakly or not at all. In rev-vdW-DF2, 7 differences between them of over 0.2 eV (0.61 on average) were 25% off, and 100% had the right sign. So rev-vdW-DF2 missed our pass mark (0.2 eV and 25%, with differences under 50% off and 85% right in sign). Trends between faces are barely tested. No measured case had a halogen, a precursor or a large ligand, or was on Mo or a compound."], "this_network": {"fragments": 110, "steps": {"with a saddle": 200, "with no saddle on their lowest proposed path": 2, "with an estimated top": 8, "dropped, since a fragment of theirs falls apart by itself": 1}, "layers": 17}, "how_steps_are_given": "Each functional's list is the reaction energy and the barrier (electronic, in eV), and log10 of the rate constant per second at 200, 300 and 400 °C. All are for the bare face, and count from reactants that lie apart, so crowding changes them. A rate is the constant times each reactant's coverage, and a landing's is for one site at its dose's pressure. The bonds and the prefactor are rev-vdW-DF2's, and the prefactor goes with the electronic barrier at 300 °C. The lists of fastest steps rank only scissions, chosen transfers and desorption, and not additions or most other reverse steps, which may be faster.", "cycle": {"simulation": "rev-vdW-DF2's at 600 °C", "outcome": "self-limited growth, with solid MoC favoured", "its last cycle's balance for each Mo atom, to two figures, without traces but with side reactions, which an endless supply of gas can make huge": "MoO2(acac)2(g) + 850 NH3(g) → Mo(s) + 0.049 C2H4(g) + 0.1 C2H2(g) + 3.7 HCN(g) + 6 CO(g) + 1300 H2(g) + 420 N2(g)", "route": "One closed route along that cycle's net flows, for one unit of Mo. Others run beside it, so its net reaction needn't be the balance. On balance this route takes up no H2.", "net": {"reaction": "MoO2(acac)2(g) + 4 NH3(g) → Mo(s) + 4 HCN(g) + 6 CO(g) + 11 H2(g)", "electronic energy, and free energy at 200, 300 and 400 °C with each gas at 1 bar, in eV": {"rev-vdW-DF2": [19.08, 5.61, 3.4], "r²SCAN+rVV10": [20.99, 7.53, 5.31, 3.08], "optB88-vdW": [18.55, 5.08, 2.86, 0.63], "RPBE": [16.85, 3.39, 1.17, -1.06]}, "by_other_methods": {"about": "Enthalpy at 298 K, partly from measurement. The gases and the solid's free atoms are in each method, in Gaussians, with rev-vdW-DF2's vibrations. The atoms condense by their elements' measured enthalpies of sublimation (CRC Handbook, 2000), and a compound forms from its elements in rev-vdW-DF2. It has no spin–orbit coupling, whose lowering of a heavy atom would put deposition further downhill. No rate or simulation uses it. Against the tabulated enthalpies of 12 reductions of gaseous halides and oxides by H₂, the mean absolute error was 0.46 eV (20% of the mean size) in ωB97M-V, 0.55 (23%) in ωB97M(2) and 0.35 (15%) in CCSD(T). So ωB97M-V missed our pass mark (0.5 eV and 15%). On the 26 reactions by which the slabs' methods were checked, the mean absolute error was 0.72 eV (21% of the mean size) in ωB97M-V, 0.85 (25%) in ωB97M(2) and 0.32 (9.4%) in CCSD(T). On the 3 that burn ligands, the mean absolute error was 1.68 eV (2.7% of the mean size) in ωB97M-V, 1.68 (2.7%) in ωB97M(2) and 0.32 (2.1%) in CCSD(T) (on the 1 that gave a value). No scored case had Rh or Ir.", "enthalpy_at_25_°C_eV": {"CCSD(T)": 12.91, "ωB97M-V": 13.43, "ωB97M(2)": 13.83}}}, "doses": [{"dose": "MoO2(acac)2", "sum": "MoO2(acac)2(g) → Mo(s) + 6 CO(g) + 7 H2(g) + 4 C*", "steps": [{"step": "MoO2(acac)2(g) → MoO2(acac)2*", "rev-vdW-DF2": [-6.0, 0.0, 3.7, 3.6, 3.6], "r²SCAN+rVV10": [-6.67, 0.0, 3.7, 3.6, 3.6], "optB88-vdW": [-5.95, 0.0, 3.7, 3.6, 3.6], "RPBE": [-2.74, 0.0, 3.7, 3.6, 3.6]}, {"step": "MoO2(acac)2* → MoO2(CH3C(O)CC(CH3)O)(acac)* + H*", "rev-vdW-DF2": [7.8, 8.7, 9.3], "r²SCAN+rVV10": [-1.36, 0.68, 6.9, 7.9, 8.6], "optB88-vdW": [-0.97, 0.68, 6.9, 7.9, 8.7], "RPBE": [0.07, 0.7, 6.6, 7.7, 8.5], "bonds_at_the_saddle": "C–H 1.57 Å", "log10_prefactor": 13.9}, {"step": "MoO2(CH3C(O)CC(CH3)O)(acac)* → MoO2(acac)* + CH3C(O)CC(CH3)O*", "rev-vdW-DF2": [-0.93, 0.7, 6.0, 7.3, 8.3], "r²SCAN+rVV10": [-0.88, 0.92, 3.7, 5.4, 6.6], "optB88-vdW": [-0.82, 0.63, 6.7, 7.9, 8.8], "RPBE": [-1.14, 0.24, 10.9, 11.4, 11.7], "bonds_at_the_saddle": "Mo–O 3.18 Å", "log10_prefactor": 13.5}, {"step": "MoO2(acac)* → MoO(acac)* + O*", "rev-vdW-DF2": [-0.91, 0.22, 10.4, 10.9, 11.3], "r²SCAN+rVV10": [-0.95, 0.3, 9.6, 10.2, 10.7], "optB88-vdW": [-1.0, 0.12, 11.5, 11.8, 12.0], "RPBE": [-1.32, 0.0, 13.0, 13.1, 13.1], "bonds_at_the_saddle": "Mo–O 2.63 Å", "log10_prefactor": 12.9}, {"step": "MoO(acac)* → MoO* + acac*", "rev-vdW-DF2": [0.57, 0.98, 2.5, 4.3, 5.6], "r²SCAN+rVV10": [0.58, 1.04, 1.8, 3.7, 5.1], "optB88-vdW": [0.51, 0.91, 3.1, 4.8, 6.0], "RPBE": [0.62, 1.09, 1.2, 3.3, 4.7], "bonds_at_the_saddle": "Mo–O 2.86 Å", "log10_prefactor": 12.9}, {"step": "acac* → CH3C(O)CC(CH3)O* + H*", "rev-vdW-DF2": [-0.52, 0.48, 9.3, 10.0, 10.5], "r²SCAN+rVV10": [-0.54, 0.42, 10.0, 10.6, 11.0], "optB88-vdW": [-0.47, 0.6, 8.1, 9.0, 9.6], "RPBE": [-0.58, 0.58, 8.3, 9.2, 9.8], "bonds_at_the_saddle": "C–H 1.56 Å", "log10_prefactor": 14.3}, {"step": "CH3C(O)CC(CH3)O* → CH3C(O)CC(CH2)O* + H*", "times": "2", "rev-vdW-DF2": [0.65, 6.6, 7.6, 8.3], "r²SCAN+rVV10": [-0.31, 0.61, 7.1, 8.0, 8.6], "optB88-vdW": [-0.15, 0.73, 5.9, 7.0, 7.8], "RPBE": [0.01, 0.84, 4.6, 6.0, 6.9], "bonds_at_the_saddle": "C–H 1.45 Å", "log10_prefactor": 13.4}, {"step": "CH3C(O)CC(CH2)O* → CH3C(O)CC(CH)O* + H*", "times": "2", "rev-vdW-DF2": [-0.21, 0.84, 5.2, 6.5, 7.4], "r²SCAN+rVV10": [-0.36, 0.84, 5.3, 6.5, 7.4], "optB88-vdW": [-0.07, 0.99, 3.6, 5.2, 6.3], "RPBE": [0.0, 0.99, 3.6, 5.2, 6.3], "bonds_at_the_saddle": "C–H 1.62 Å", "log10_prefactor": 13.9}, {"step": "CH3C(O)CC(CH)O* → CH2C(O)CC(CH)O* + H*", "times": "2", "rev-vdW-DF2": [0.01, 0.87, 5.1, 6.4, 7.4], "r²SCAN+rVV10": [-0.07, 0.91, 4.7, 6.1, 7.1], "optB88-vdW": [0.07, 0.96, 4.2, 5.7, 6.7], "RPBE": [0.18, 1.0, 3.7, 5.3, 6.4], "bonds_at_the_saddle": "C–H 1.51 Å", "log10_prefactor": 14.1}, {"step": "CH2C(O)CC(CH)O* → CH2C(O)CC(C)O* + H*", "times": "2", "rev-vdW-DF2": [-0.36, 5.1, 6.4, 7.3], "r²SCAN+rVV10": [-0.43, 0.86, 4.4, 5.8, 6.9], "optB88-vdW": [-0.36, 0.82, 4.8, 6.2, 7.1], "RPBE": [-0.34, 0.81, 4.9, 6.3, 7.2], "bonds_at_the_saddle": "C–H 1.52 Å", "log10_prefactor": 13.4}, {"step": "CH2C(O)CC(C)O* → CH2C(C)O* + CCO*", "times": "2", "rev-vdW-DF2": [-0.4, 0.64, 7.0, 8.2, 9.1], "r²SCAN+rVV10": [-0.35, 0.83, 5.0, 6.5, 7.6], "optB88-vdW": [-0.44, 7.6, 8.7, 9.5], "RPBE": [-0.71, 0.3, 10.7, 11.2, 11.7], "bonds_at_the_saddle": "C–C 1.93 Å", "log10_prefactor": 13.8}, {"step": "CH2C(C)O* → CHC(C)O* + H*", "times": "2", "rev-vdW-DF2": [0.09, 1.0, 4.0, 5.5, 6.7], "r²SCAN+rVV10": [0.02, 1.05, 3.5, 5.2, 6.3], "optB88-vdW": [0.2, 1.1, 2.9, 4.6, 5.9], "RPBE": [0.22, 1.14, 2.5, 4.4, 5.6], "bonds_at_the_saddle": "C–H 1.67 Å", "log10_prefactor": 14.4}, {"step": "CHC(C)O* → CCO* + CH*", "times": "2", "rev-vdW-DF2": [-0.78, 0.52, 7.9, 8.9, 9.5], "r²SCAN+rVV10": [-0.86, 0.51, 8.0, 8.9, 9.6], "optB88-vdW": [-0.8, 0.52, 7.9, 8.8, 9.5], "RPBE": [-0.98, 0.49, 8.2, 9.1, 9.7], "bonds_at_the_saddle": "C–C 1.98 Å", "log10_prefactor": 13.4}, {"step": "CCO* → CO* + C*", "times": "4", "rev-vdW-DF2": [-0.3, 0.84, 4.9, 6.4, 7.5], "r²SCAN+rVV10": [-0.37, 0.89, 4.4, 6.1, 7.2], "optB88-vdW": [-0.3, 5.4, 6.9, 7.9], "RPBE": [-0.23, 0.64, 7.0, 8.2, 9.1], "bonds_at_the_saddle": "C–C 1.78 Å", "log10_prefactor": 13.9}, {"step": "MoO* → Mo(s) + O*, as at a kink, with no saddle by assumption", "reaction_energy_eV": {"rev-vdW-DF2": -1.58, "r²SCAN+rVV10": -1.63, "optB88-vdW": -1.51, "RPBE": -1.52}}, {"step": "CH* → C* + H*", "times": "2", "rev-vdW-DF2": [-0.01, 1.11, 2.3, 4.2, 5.5], "r²SCAN+rVV10": [-0.03, 1.18, 1.5, 3.5, 4.9], "optB88-vdW": [0.04, 1.17, 1.6, 3.6, 5.0], "RPBE": [0.16, 1.24, 0.9, 3.0, 4.5], "bonds_at_the_saddle": "C–H 1.53 Å", "log10_prefactor": 13.9}, {"step": "C* + O* → CO*", "times": "2", "rev-vdW-DF2": [1.73, 2.56, -13.8, -9.0, -5.7], "r²SCAN+rVV10": [1.88, 2.79, -16.1, -11.0, -7.4], "optB88-vdW": [1.71, 2.54, -13.5, -8.8, -5.5], "RPBE": [1.4, 2.42, -12.3, -7.8, -4.7], "bonds_at_the_saddle": "C–O 1.88 Å", "log10_prefactor": 13.5}, {"step": "CO* → CO(g)", "times": "6", "rev-vdW-DF2": [1.97, 1.97, -4.7, -1.1, 1.4], "r²SCAN+rVV10": [2.17, 2.17, -6.7, -2.8, -0.1], "optB88-vdW": [1.91, 1.91, -4.0, -0.5, 1.8], "RPBE": [1.45, 1.45, 0.9, 3.5, 5.3], "log10_prefactor": 16.2}, {"step": "2 H* → H2*, with no saddle by assumption", "times": "7", "note": "Many starts of H2* fell apart as they relaxed on the learned potential PET-MAD, so the simulation lets it split and rejoin with no saddle, beside any path that has one. DFT didn't test that.", "reaction_energy_eV": {"rev-vdW-DF2": 1.01, "r²SCAN+rVV10": 1.13, "optB88-vdW": 0.99, "RPBE": 0.95}}, {"step": "H2* → H2(g)", "times": "7", "rev-vdW-DF2": [0.4, 0.4, 10.5, 11.1, 11.6], "r²SCAN+rVV10": [0.49, 0.49, 9.5, 10.3, 10.9], "optB88-vdW": [0.35, 0.35, 11.0, 11.6, 11.9], "RPBE": [0.21, 0.21, 12.6, 12.8, 13.0], "log10_prefactor": 14.7}]}, {"dose": "NH3", "sum": "4 NH3(g) + 4 C* → 4 HCN(g) + 4 H2(g)", "steps": [{"step": "NH3(g) → NH3*", "times": "4", "rev-vdW-DF2": [-1.12, 0.0, 5.3, 5.2, 5.2], "r²SCAN+rVV10": [-1.21, 0.0, 5.3, 5.2, 5.2], "optB88-vdW": [-1.12, 0.0, 5.3, 5.2, 5.2], "RPBE": [-0.67, 0.0, 5.3, 5.2, 5.2]}, {"step": "NH3* → NH2* + H*", "times": "4", "rev-vdW-DF2": [-0.83, 0.76, 5.8, 6.9, 7.7], "r²SCAN+rVV10": [-0.9, 0.78, 5.7, 6.8, 7.6], "optB88-vdW": [-0.82, 0.82, 5.2, 6.4, 7.3], "RPBE": [-0.65, 0.92, 4.1, 5.5, 6.5], "bonds_at_the_saddle": "N–H 1.33 Å", "log10_prefactor": 13.6}, {"step": "NH2* → NH* + H*", "times": "4", "rev-vdW-DF2": [-0.92, 0.52, 9.3, 10.0, 10.5], "r²SCAN+rVV10": [-1.03, 0.5, 9.5, 10.1, 10.6], "optB88-vdW": [-0.89, 8.5, 9.3, 9.9], "RPBE": [-0.81, 0.62, 8.2, 9.1, 9.7], "bonds_at_the_saddle": "N–H 1.27 Å", "log10_prefactor": 14.5}, {"step": "NH* → H* + N*", "times": "4", "rev-vdW-DF2": [-0.2, 2.6, 4.5, 5.9], "r²SCAN+rVV10": [-0.25, 1.21, 2.1, 4.1, 5.5], "optB88-vdW": [-0.2, 1.22, 2.0, 4.0, 5.4], "RPBE": [-0.2, 1.19, 2.4, 4.3, 5.7], "bonds_at_the_saddle": "N–H 1.30 Å", "log10_prefactor": 14.8}, {"step": "C* + N* → CN*", "times": "4", "rev-vdW-DF2": [0.51, 1.96, -7.7, -4.1, -1.5], "r²SCAN+rVV10": [0.58, 2.09, -9.1, -5.2, -2.5], "optB88-vdW": [0.52, 1.95, -7.5, -4.0, -1.4], "RPBE": [0.43, 1.84, -6.4, -3.0, -0.6], "bonds_at_the_saddle": "C–N 1.88 Å", "log10_prefactor": 13.2}, {"step": "CN* + H* → HCN*", "times": "4", "rev-vdW-DF2": [0.12, 1.24, 0.5, 2.8, 4.4], "r²SCAN+rVV10": [0.18, 1.32, -0.4, 2.1, 3.8], "optB88-vdW": [0.11, 1.25, 0.4, 2.7, 4.3], "RPBE": [0.08, 1.24, 0.5, 2.8, 4.4], "bonds_at_the_saddle": "C–H 1.65 Å", "log10_prefactor": 13.7}, {"step": "HCN* → HCN(g)", "times": "4", "rev-vdW-DF2": [3.36, 3.36, -18.3, -12.1, -7.8], "r²SCAN+rVV10": [3.65, 3.65, -21.4, -14.7, -10.0], "optB88-vdW": [3.23, 3.23, -16.9, -11.0, -6.8], "RPBE": [2.58, 2.58, -9.9, -5.2, -1.9], "log10_prefactor": 17.4}, {"step": "2 H* → H2*, with no saddle by assumption", "times": "4", "values": "as above"}, {"step": "H2* → H2(g)", "times": "4", "values": "as above"}]}]}, "competing_reactions": {"fastest_steps_of_each_reactant_and_ligand": {"MoO2(acac)2*": [{"step": "MoO2(acac)2* → MoO2(acac)* + acac*", "rev-vdW-DF2": [0.04, 12.0, 12.1, 12.2], "r²SCAN+rVV10": [-1.7, 0.09, 11.5, 11.7, 11.8], "optB88-vdW": [-1.32, 0.04, 12.1, 12.2, 12.3], "RPBE": [-0.49, 0.23, 10.1, 10.5, 10.8], "bonds_at_the_saddle": "Mo–O 2.63 Å", "log10_prefactor": 12.5}, {"step": "MoO2(acac)2* → MoO(acac)2* + O*", "rev-vdW-DF2": [10.6, 10.9, 11.2], "r²SCAN+rVV10": [-1.76, 0.24, 10.1, 10.5, 10.8], "optB88-vdW": [-1.47, 0.2, 10.5, 10.8, 11.1], "RPBE": [-0.64, 0.46, 7.7, 8.5, 9.1], "bonds_at_the_saddle": "Mo–O 2.32 Å", "log10_prefactor": 12.6}, {"step": "MoO2(acac)2* → MoO2(CH3C(O)CC(CH3)O)(acac)* + H*", "values": "as above"}, {"step": "MoO2(acac)2* → MoO2(acac)2(g)", "rev-vdW-DF2": [6.0, 6.0, -42.7, -31.5, -23.7], "r²SCAN+rVV10": [6.67, 6.67, -49.8, -37.4, -28.7], "optB88-vdW": [5.95, 5.95, -42.2, -31.1, -23.3], "RPBE": [2.74, 2.74, -8.0, -2.9, 0.7], "log10_prefactor": 21.3}], "NH3*": [{"step": "NH3* + N* → NH2* + NH*", "rev-vdW-DF2": [-0.63, 0.58, 7.3, 8.1, 8.7], "r²SCAN+rVV10": [-0.65, 0.62, 7.0, 7.8, 8.4], "optB88-vdW": [-0.62, 0.6, 7.1, 7.9, 8.5], "RPBE": [-0.45, 0.7, 6.1, 7.1, 7.8], "bonds_at_the_saddle": "N–H 1.22 Å, N–H 1.45 Å", "log10_prefactor": 13.2}, {"step": "NH3* → NH2* + H*", "values": "as above"}, {"step": "NH3* → NH3(g)", "rev-vdW-DF2": [1.12, 1.12, 4.3, 6.2, 7.5], "r²SCAN+rVV10": [1.21, 1.21, 3.3, 5.4, 6.8], "optB88-vdW": [1.12, 1.12, 4.3, 6.2, 7.4], "RPBE": [0.67, 0.67, 9.1, 10.2, 10.8], "log10_prefactor": 16.0}], "H2*": [{"step": "H2* → 2 H*", "rev-vdW-DF2": [-1.01, 0.07, 12.9, 12.9, 13.0], "r²SCAN+rVV10": [-1.13, 0.05, 13.0, 13.1, 13.1], "optB88-vdW": [-0.99, 0.09, 12.7, 12.8, 12.8], "RPBE": [-0.95, 0.07, 12.9, 12.9, 12.9], "bonds_at_the_saddle": "H–H 1.02 Å", "log10_prefactor": 13.5}, {"step": "H2* → H2(g)", "values": "as above"}], "acac*": [{"step": "acac* → CH3CCHC(CH3)O* + O*", "rev-vdW-DF2": [-1.75, 0.35, 10.2, 10.7, 11.1], "r²SCAN+rVV10": [-1.87, 0.32, 10.5, 11.0, 11.3], "optB88-vdW": [-1.69, 0.42, 9.4, 10.1, 10.6], "RPBE": [0.46, 9.0, 9.7, 10.2], "bonds_at_the_saddle": "C–O 1.85 Å", "log10_prefactor": 13.8}, {"step": "acac* → CH3C(O)CC(CH3)O* + H*", "values": "as above"}, {"step": "acac* → CH3C(CH)O* + CH3CO*", "rev-vdW-DF2": [-0.4, 0.47, 8.3, 9.2, 9.8], "r²SCAN+rVV10": [-0.48, 0.45, 8.5, 9.3, 9.8], "optB88-vdW": [-0.31, 0.49, 8.1, 9.0, 9.6], "RPBE": [-0.47, 0.41, 8.9, 9.7, 10.2], "bonds_at_the_saddle": "C–C 1.96 Å", "log10_prefactor": 13.3}]}, "the_precursor_alone": {"about": "One dose and purge of the precursor on the clean face at 400 °C, in rev-vdW-DF2's simulation.", "gases_given_off_less_taken_up_per_nm2": {"H2(g)": 6.5, "MoO2(acac)2(g)": -0.93, "CO(g)": 0.32}, "left_on_each_nm2": {"O*": 5.2, "C2*": 4.1, "C*": 0.69}, "one_of_its_routes": "MoO2(acac)2(g) → Mo(s) + 7 H2(g) + 5 C2* + 6 O*", "steps": [{"step": "MoO2(acac)2(g) → MoO2(acac)2*", "values": "as above"}, {"step": "MoO2(acac)2* → MoO2(acac)* + acac*", "values": "as above"}, {"step": "MoO2(acac)* → MoO(acac)* + O*", "values": "as above"}, {"step": "MoO(acac)* → MoO* + acac*", "values": "as above"}, {"step": "acac* → CH3C(O)CC(CH3)O* + H*", "times": "2", "values": "as above"}, {"step": "CH3C(O)CC(CH3)O* → CH3CCC(CH3)O* + O*", "times": "2", "rev-vdW-DF2": [-1.7, 0.3, 9.8, 10.3, 10.7], "r²SCAN+rVV10": [-1.89, 0.22, 10.7, 11.1, 11.3], "optB88-vdW": [0.32, 9.7, 10.2, 10.6], "RPBE": [-1.64, 0.47, 8.0, 8.9, 9.4], "bonds_at_the_saddle": "C–O 1.88 Å", "log10_prefactor": 13.0}, {"step": "CH3CCC(CH3)O* → CH3CCCCH3* + O*", "times": "2", "rev-vdW-DF2": [-1.42, 0.23, 10.9, 11.2, 11.5], "r²SCAN+rVV10": [-1.5, 0.27, 10.5, 11.0, 11.3], "optB88-vdW": [-1.4, 0.22, 11.0, 11.3, 11.6], "RPBE": [-1.36, 0.24, 10.8, 11.2, 11.5], "bonds_at_the_saddle": "C–O 1.80 Å", "log10_prefactor": 13.3}, {"step": "CH3CCCCH3* → CH3CCCCH2* + H*", "times": "2", "rev-vdW-DF2": [-0.1, 0.6, 7.8, 8.7, 9.3], "r²SCAN+rVV10": [-0.15, 0.62, 7.5, 8.5, 9.1], "optB88-vdW": [-0.08, 0.67, 7.0, 8.0, 8.8], "RPBE": [-0.01, 0.68, 6.9, 8.0, 8.7], "bonds_at_the_saddle": "C–H 1.60 Å", "log10_prefactor": 13.9}, {"step": "CH3CCCCH2* → CH3CCCCH* + H*", "times": "2", "rev-vdW-DF2": [-0.72, 0.41, 9.8, 10.4, 10.7], "r²SCAN+rVV10": [-0.86, 0.34, 10.6, 11.0, 11.2], "optB88-vdW": [-0.63, 0.53, 8.5, 9.3, 9.8], "RPBE": [-0.56, 0.56, 8.2, 9.0, 9.6], "bonds_at_the_saddle": "C–H 1.46 Å", "log10_prefactor": 13.9}, {"step": "CH3CCCCH* → CH2CCCCH* + H*", "times": "2", "rev-vdW-DF2": [0.05, 0.62, 7.6, 8.5, 9.2], "r²SCAN+rVV10": [0.02, 0.64, 7.3, 8.3, 9.0], "optB88-vdW": [0.07, 0.69, 6.9, 7.9, 8.7], "RPBE": [0.15, 0.73, 6.5, 7.6, 8.4], "bonds_at_the_saddle": "C–H 1.58 Å", "log10_prefactor": 14.0}, {"step": "CH2CCCCH* → CHCCCCH* + H*", "times": "2", "rev-vdW-DF2": [-0.5, 0.52, 8.6, 9.3, 9.8], "r²SCAN+rVV10": [-0.64, 0.45, 9.3, 9.9, 10.3], "optB88-vdW": [-0.39, 0.67, 7.0, 8.0, 8.7], "RPBE": [-0.34, 0.69, 6.8, 7.8, 8.5], "bonds_at_the_saddle": "C–H 1.46 Å", "log10_prefactor": 13.8}, {"step": "CHCCCCH* → CHCCC* + CH*", "times": "2", "rev-vdW-DF2": [-0.7, 0.53, 8.0, 9.0, 9.6], "r²SCAN+rVV10": [-0.81, 0.53, 8.1, 9.0, 9.7], "optB88-vdW": [-0.76, 0.51, 8.2, 9.1, 9.7], "RPBE": [-0.75, 0.52, 8.1, 9.0, 9.7], "bonds_at_the_saddle": "C–C 1.97 Å", "log10_prefactor": 13.6}, {"step": "CHCCC* → CHC* + C2*", "times": "2", "rev-vdW-DF2": [-0.93, 0.56, 7.3, 8.3, 9.0], "r²SCAN+rVV10": [-1.02, 0.61, 6.8, 7.9, 8.7], "optB88-vdW": [-0.99, 0.56, 7.4, 8.4, 9.1], "RPBE": [-0.98, 0.57, 7.2, 8.2, 9.0], "bonds_at_the_saddle": "C–C 1.91 Å", "log10_prefactor": 13.3}, {"step": "CHC* → C2* + H*", "times": "2", "rev-vdW-DF2": [-0.15, 1.0, 3.8, 5.5, 6.6], "r²SCAN+rVV10": [-0.21, 1.02, 3.6, 5.3, 6.5], "optB88-vdW": [-0.14, 1.05, 3.3, 5.1, 6.3], "RPBE": [-0.1, 1.05, 3.3, 5.0, 6.3], "bonds_at_the_saddle": "C–H 1.39 Å", "log10_prefactor": 14.3}, {"step": "MoO* → Mo(s) + O*, as at a kink, with no saddle by assumption", "values": "as above"}, {"step": "CH* → C* + H*", "times": "2", "values": "as above"}, {"step": "2 C* → C2*", "rev-vdW-DF2": [-0.13, 1.65, -4.3, -1.3, 0.9], "r²SCAN+rVV10": [-0.1, 1.72, -5.0, -1.9, 0.4], "optB88-vdW": [-0.21, -3.5, -0.6, 1.4], "RPBE": [-0.35, 1.39, -1.5, 1.1, 2.8], "bonds_at_the_saddle": "C–C 2.06 Å", "log10_prefactor": 13.2}, {"step": "2 H* → H2*, with no saddle by assumption", "times": "7", "values": "as above"}, {"step": "H2* → H2(g)", "times": "7", "values": "as above"}]}, "by_thermodynamics": {"about": "Each reactant's most favourable overall reaction by itself or with the film, whatever its rate, among the calculated solids and this network's gases, by rev-vdW-DF2's free energy at 300 °C.", "MoO2(acac)2": {"reaction": "22 Mo(s) + MoO2(acac)2(g) → 10 Mo2C(s) + 3 MoO2(s) + 7 H2(g)", "electronic energy, and free energy at 200, 300 and 400 °C with each gas at 1 bar, in eV": {"rev-vdW-DF2": [-9.83, -14.19, -14.71, -15.26], "r²SCAN+rVV10": [-9.15, -13.51, -14.02, -14.58], "optB88-vdW": [-9.86, -14.22, -14.74, -15.29], "RPBE": [-4.79, -9.15, -9.66, -10.22]}, "agreement": "The functionals agree on the sign at 300 °C, where they differ by up to 5.08 eV, or 38% of its mean size."}, "NH3": {"reaction": "2 Mo(s) + NH3(g) → Mo2N(s) + 3/2 H2(g)", "electronic energy, and free energy at 200, 300 and 400 °C with each gas at 1 bar, in eV": {"rev-vdW-DF2": [-0.29, -0.78, -0.82, -0.86], "r²SCAN+rVV10": [-0.12, -0.61, -0.64, -0.69], "optB88-vdW": [-0.35, -0.84, -0.88, -0.92], "RPBE": [0.37, -0.12, -0.16, -0.2]}, "agreement": "The functionals agree on the sign at 300 °C, where they differ by up to 0.72 eV, or 115% of its mean size."}, "H2": "none"}, "decomposition_in_the_gas": {"method": "Single points in Gaussian bases in our DFT code, on PBE0-D3(BJ) structures, for the single steps that a search with the learned potential OrbMol-v2 found likeliest. Saddles have transition-state theory's rates, and bonds that break without one a ceiling, from rejoining at every collision. The rates are for 10 Pa of the vapour in 100 Pa of N2, and are forward ones alone, so less is lost where the products rejoin. Surfaces, chains and routes of several steps aren't counted, and can be far faster. Against 5 measured rates of silanes' and aluminium alkyls' eliminations at high pressure, the rates were off by a mean factor of 18.1 in ωB97M-V, 19.8 in PBE0-D3(BJ) and 86.0 in r²SCAN-D4. As free-energy barriers, in ωB97M-V, 8 differences between them of over 0.2 eV (0.68 on average) were 29% off, and 100% had the right sign. So ωB97M-V missed our pass mark (tenfold, with differences under 50% off and 85% right in sign). No transition metal's rate was checked, nor the slowing at low pressure. These rates aren't in the simulation.", "MoO2(acac)2": {"fastest_at_400_°C": "MoO2(acac)2 → MoO2(CH3C(O)CHC(CH2)O) + Hacac", "log10 of the calculated channels' forward rate per second at 200, 300 and 400 °C": {"ωB97M-V": [-7.6, -4.1, -1.4], "PBE0-D3(BJ)": [-6.2, -2.9, -0.6], "r²SCAN-D4": [-5.9, -2.7, -0.4], "ωB97M(2)": [-8.1, -4.5, -2.0], "CCSD(T)": [-8.0, -4.4, -1.9]}}, "NH3": {"fastest_at_400_°C": "NH3 → NH2 + H", "log10 of a ceiling on the calculated channels' forward rate per second at 200, 300 and 400 °C": {"ωB97M-V": [-38.2, -29.6, -23.6], "PBE0-D3(BJ)": [-36.8, -28.6, -22.7], "r²SCAN-D4": [-36.3, -28.1, -22.3], "ωB97M(2)": [-38.4, -29.8, -23.8], "CCSD(T)": [-37.9, -29.4, -23.5]}}, "H2": {"fastest_at_400_°C": "H2 → 2 H", "log10 of a ceiling on the calculated channels' forward rate per second at 200, 300 and 400 °C": {"ωB97M-V": [-39.8, -31.6, -25.8], "PBE0-D3(BJ)": [-38.0, -30.1, -24.5], "r²SCAN-D4": [-39.4, -31.3, -25.6], "ωB97M(2)": [-39.8, -31.6, -25.8], "CCSD(T)": [-40.2, -31.9, -26.1]}}}}, "simulated_growth": {"about": "Simulated every 25 °C. Growth is the metal's atoms a nm² in the last cycle, and counts from 0.15. It's unlimited, as in chemical vapour deposition, if it's over 30 or if a dose of the precursor by itself still deposits over a quarter as much after 200 to 1,900 s of it, on the shared steps, which lack any traps or routes that this cycle's add. That deposit may then still be changing, by tenfold or more. What one reactant deposits otherwise is named at about that share, and etching is a net loss of the metal. Such rates assume an endless supply of gas. Self-limited growth needn't be saturated, since the cycle may clear the residues that stop a reactant by itself. A window is where growth is self-limited, the metal's share of the deposit is within 9 at.% of the film's, the precursor doesn't go on depositing with its residues, and no foreign solid is named. One is named only if it's favoured at the end of every dose (in unlimited growth, of the precursor's), among the elements and the incomplete set of compounds, nearly all binary, that were calculated. The face also has to hold over one atom a nm² of each of its foreign elements, even if only in whole ligands, so a solid may be favoured within a window too. Of several, the one that gains most for each of its atoms is named, though another may be more stable. All four functionals put every checked deposition from a halide, a carbonyl or RuO4 too far uphill, by about half of its enthalpy's mean size, so a lack of growth, or etching, may be false even where they agree.", "doubt": "The precursor's carbon has no sink in the model's main runs, so any that stays shuts the face, and limits the growth by assumption. A lack of deposition by the precursor alone, or a window's upper end, is therefore no sign that it's stable. In the other limit, if its carbon can also become graphite with no barrier, which may be too easy, the precursor alone first goes on depositing at 625 °C in rev-vdW-DF2. Only bare C atoms and chains become graphite, so any other fragments can jam the face, and delay that by over 100 K. Near or below the simulated amounts of O*, DFT's layers rebuild the face or react, so their saturation is unsure, and a real face may go on reacting.", "rev-vdW-DF2": {"outcomes": {"50 to 75 °C": "no growth of Mo, with solid C favoured", "100 to 300 °C": "no growth of Mo, with solid MoC favoured", "325 to 400 °C": "no growth of Mo, with solid MoN favoured", "425 °C": "no growth of Mo, with solid Mo2N favoured", "450 to 575 °C": "no growth of Mo, with solid MoC favoured", "600 to 650 °C": "self-limited growth, with solid MoC favoured"}, "°C": [100, 150, 200, 250, 300, 350, 400], "Mo in a cycle": [0, 0, 0, 0, 0.0091, 0, 0], "Mo from the precursor alone, with no sink for its carbon": [0, 0, 0, 0, 0, 0, 0], "still_changing_in_the_last_cycle": "325 and 425 °C", "C left in broken ligands by its first dose": [5.0, 6.1, 9.4, 9.3, 9.2, 9.0, 9.0], "at_400_°C_where_the_cycles_give_no_growth": {"left_on_each_nm2": {"O*": 14, "N*": 8.2}, "most_limiting_step": "2 OH* → H2O* + O*, in the dose and purge of H2. Its barrier on the bare face is 0.55 eV. Made ten times faster both ways, it raises the growth a few cycles later from 9.7e-05 to 0.00038, the most of 44 tried that pile up no residue. Over the last 20 of 200 more cycles the mean growth is 0.00055 with that haste, and 9.7e-05 without."}}, "r²SCAN+rVV10": {"outcomes": {"50 to 100 °C": "no growth of Mo, with solid C favoured", "125 to 375 °C": "no growth of Mo, with solid MoC favoured", "400 to 450 °C": "no growth of Mo, with solid MoN favoured", "475 to 500 °C": "no growth of Mo", "525 °C": "self-limited growth, with solid MoC favoured", "550 to 600 °C": "no growth of Mo, with solid MoC favoured", "625 to 650 °C": "self-limited growth, with solid MoC favoured"}, "°C": [100, 150, 200, 250, 300, 350, 400], "Mo in a cycle": [0, 0, 0, 0, 0, 0, 0], "Mo from the precursor alone, with no sink for its carbon": [0, 0, 0, 0, 0, 0, 0], "Mo from the precursor alone, if its residues can form solids, and its carbon graphite, with no barrier": [0, 0.014, 0.014, 0, 0, 0, 0], "still_changing_in_the_last_cycle": "400 and 500 °C", "C left in broken ligands by its first dose": [5.1, 5.8, 9.4, 9.3, 9.3, 9.1, 9.0], "at_400_°C_where_the_cycles_give_no_growth": {"left_on_each_nm2": {"O*": 14, "N*": 9.9, "CN*": 0.31}, "most_limiting_step": "The face is still slowly filling with O, of which the doses remove less than they bring."}}, "optB88-vdW": {"outcomes": {"50 to 125 °C": "no growth of Mo, with solid C favoured", "150 to 175 °C": "no growth of Mo, with solid MoC favoured", "200 to 300 °C": "no growth of Mo, with solid C favoured", "325 to 375 °C": "no growth of Mo, with solid MoN favoured", "400 to 425 °C": "no growth of Mo, with solid Mo2N favoured", "450 °C": "no growth of Mo, with solid C favoured", "475 °C": "self-limited growth, with solid MoC favoured", "500 to 525 °C": "no growth of Mo, with solid MoC favoured", "550 to 650 °C": "self-limited growth, with solid MoC favoured"}, "°C": [100, 150, 200, 250, 300, 350, 400], "Mo in a cycle": [0, 0, 0, 0, 0.0091, 0, 0], "Mo from the precursor alone, with no sink for its carbon": [0, 0, 0, 0, 0, 0, 0], "Mo from the precursor alone, if its residues can form solids, and its carbon graphite, with no barrier": [0, 0.0066, 0, 0, 0, 0], "still_changing_in_the_last_cycle": "325 and 425 °C", "C left in broken ligands by its first dose": [5.7, 9.7, 9.6, 9.3, 9.1, 8.8, 8.9], "at_400_°C_where_the_cycles_give_no_growth": {"left_on_each_nm2": {"O*": 14, "N*": 8.1}, "most_limiting_step": "2 OH* → H2O* + O*, in the dose and purge of H2. Its barrier on the bare face is 0.58 eV. Made ten times faster both ways, it raises the growth a few cycles later from 3.3e-05 to 0.00012, the most of 41 tried that pile up no residue. Over the last 20 of 200 more cycles the mean growth is 0.00022 with that haste, and 3.2e-05 without."}}, "RPBE": {"outcomes": {"50 to 225 °C": "no growth of Mo, with solid C favoured", "250 to 375 °C": "no growth of Mo, with solid Mo2C favoured", "400 to 475 °C": "no growth of Mo", "500 to 650 °C": "no growth of Mo, with solid Mo2C favoured"}, "°C": [100, 150, 200, 250, 300, 350, 400], "Mo in a cycle": [0, 0, 0, 0, 0, 0, 0], "Mo from the precursor alone, with no sink for its carbon": [0, 0, 0, 0, 0, 0, 0], "Mo from the precursor alone, if its residues can form solids, and its carbon graphite, with no barrier": [0, 0, 0, 0, 0, 0, 0], "C left in broken ligands by its first dose": [5.4, 7.1, 6.7, 5.6, 4.7, 4.5, 4.4], "at_400_°C_where_the_cycles_give_no_growth": {"left_on_each_nm2": {"N*": 7.6, "O*": 7.4}, "most_limiting_step": "The face is still slowly filling with O, of which the doses remove less than they bring."}}, "rev-vdW-DF2, if every adsorbate crowds every other": {"50 °C": "no growth of Mo, with solid C favoured", "75 °C": "no growth of Mo, with solid MoC favoured", "100 °C": "no growth of Mo, with solid C favoured", "125 to 150 °C": "no growth of Mo, with solid MoC favoured", "175 to 200 °C": "no growth of Mo, with solid C favoured", "225 to 325 °C": "no growth of Mo, with solid MoC favoured", "350 °C": "no growth of Mo, with solid C favoured", "375 to 400 °C": "no growth of Mo, with solid MoN favoured", "425 °C": "no growth of Mo, with solid Mo2N favoured", "450 °C": "no growth of Mo", "475 °C": "no growth of Mo, with solid MoC favoured", "500 to 575 °C": "self-limited growth, with solid MoC favoured", "600 °C": "no growth of Mo, with solid MoC favoured", "625 to 650 °C": "self-limited growth, with solid MoC favoured"}}, "one_simulated_cycle": {"about": "Cycle 10 of rev-vdW-DF2's simulation at 600 °C, on each nm². Only the largest amounts are given.", "doses": [{"dose": "MoO2(acac)2", "gases_given_off_less_taken_up": {"H2(g)": 1.5, "CO(g)": 1.3, "MoO2(acac)2(g)": -0.21, "N2(g)": 0.031}, "left_after_its_purge": {"N*": 6.8, "C2*": 5.9, "C*": 2.0}}, {"dose": "NH3", "gases_given_off_less_taken_up": {"H2(g)": 270, "NH3(g)": -180, "N2(g)": 89, "HCN(g)": 0.76}, "left_after_its_purge": {"N*": 7.1, "C2*": 5.4, "C*": 2.3}}, {"dose": "H2", "gases_given_off_less_taken_up": {"N2(g)": 0.088, "H2(g)": -0.054, "C2H2(g)": 0.021, "HCN(g)": 0.016, "C2H4(g)": 0.01}, "left_after_its_purge": {"N*": 6.9, "C2*": 5.3, "C*": 2.3}}]}, "simulated_window_up_to_400_°C": {"rev-vdW-DF2": "none", "r²SCAN+rVV10": "none", "optB88-vdW": "none", "RPBE": "none", "agreement": "No functional has one.", "rev-vdW-DF2, if every adsorbate crowds every other": "none"}}